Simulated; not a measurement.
{"film": "amorphous Ga–Zn oxide (Ga:Zn = 2:1)", "defect": "an oxygen vacancy", "method": "Plane-wave PAW DFT in VASP 6.6.1, with the potentials In_d, Ga_d_GW, Zn, O and H, at 450 eV, in a periodic amorphous cell of about 72 metal atoms, made self-consistent at the one k-point (¼, ¼, ¼). Each run begins with a rough one in PBEsol, which in a charged cell gives a BRMIX warning, as it starts from neutral atoms. Every run is a single point at a structure that r²SCAN relaxed in our DFT code, in a cell that a learned potential had quenched. A defect's structure is a minimum from a search about one site. It needn't be the lowest there, nor its charge the stable one. The cell has one defect for about 100 O, and a uniform background cancels any charge. Its O are matched to the perfect film's by the least movement, which also names any vacant site, and a distance from the defect is from the nearest of that site and its H. The O K edge is the absorption of X-rays by one O's 1s electron, in the dipole approximation, as the mean of three polarisations. The cell is made self-consistent, without spin, with a whole 1s electron or half of one taken from that O and from the cell, in the meta-GGA r²SCAN or LAK. With that density held, the empty levels are found at four special k-points. A line's energy is its level, plus the cost in total energy of the whole hole in the same functional, plus one constant for each method, which puts crystalline ZnO's highest peak at 537.6 eV, the median of seven published spectra, which span 1.1 eV. Lines are Gaussians, 1 eV wide at half height, and there are no vibrations or excitations of a second electron. Everything is for 528 to 548 eV. The edge is where the cross-section first reaches 0.25 Mb, the mean energy is weighted by it, and a peak is a maximum that stands out by 3% of the highest. An initial-state shift is the depth of r²SCAN's 1s level with no hole, less the mean in the perfect cell. For that, the levels of the half of the atoms that lie furthest from the defect are aligned with the perfect cell's. The O is the hydroxyl's, or at a vacancy the one within 4 Å whose level the vacancy changes most, up or down. It's compared with the O at the same site of the perfect film. A film's spectrum would be the mean over all its O. The initial-state shifts aren't corrected for the charged defect's periodic images or background. In, Ga and Zn count as bonded to O within 2.65, 2.35 and 2.5 Å, and to H within 2.45, 2.2 and 2.25, and H to O within 1.3.", "film's_making": "The film is modelled by 8 cubic, periodic and stoichiometric cells of 168 atoms, with no surface and no hydrogen of their own. A learned potential cooled each from a melt, at 10 K/ps from 1,900 to 700 K, at no pressure. r²SCAN relaxed the cells to zero pressure, though a cube keeps a shear stress of about 1 GPa, and aged them: it put a vacancy (neutral, and +2) or a proton at each O, or a hydride beside each metal atom, relaxed, undid that and relaxed again, and kept any form that was over 0.04 eV lower with no O–O or metal–metal bond. A wider search can still find lower ones. A sputtered or ALD film isn't made so, and its structure may differ.", "known_errors": "At three sites in r²SCAN with a whole hole, a 3×3×3 mesh in place of the four k-points changed the cross-section by 1% on average, and moved the edge and peaks by at most 0.1 eV, though a faint peak can come or go. No larger cell was tried, and no second code has repeated a spectrum.", "lab_check": "Six measured peaks of crystalline β-Ga₂O₃, In₂O₃ and Mg(OH)₂ were compared with our nearest ones. On the scale that we had fixed beforehand, from the highest peaks of ZnO and MgO, r²SCAN's with a whole hole were 1.0 eV off on average, or 30% of the peaks' spacing, which misses our bar of 15%. That matched different peaks of MgO, so after seeing the spectra we set the scale here on ZnO alone. On it the miss is 0.5 eV (15%) with a whole hole in either functional, which is no fresh test. Half a hole does as well on the oxides, but gives no separate first peak in the hydroxide. The heights weren't checked, and we found no measured spectrum of a film like these or of a defect.", "series": "O K edges: oxygen vacancies in amorphous Ga–Zn oxide (Ga:Zn = 2:1)", "cell": {"name": "cell 8, site 148", "atoms_with_no_defect": "Ga48 Zn24 O96", "side_Å": 12.94, "film's_density_g/cm³": 5.08}, "charge": "+2", "metals_about_the_vacant_site_in_the_perfect_film": "Ga2Zn", "atoms_within_4_Å_of_the_defect_or_described_below,_by_their_numbers_in_this_cell,_xyz_in_Å": "the vacant site: 0.00 0.00 0.00; O 78: 0.84 -0.78 -1.62; Ga 31: -0.66 0.16 -2.17; Zn 49: 1.88 -1.31 -0.06; Ga 40: -2.29 -0.70 0.34; O 94: -2.18 0.47 -1.09; O 163: -1.68 -0.16 2.00; O 81: 1.01 -2.67 0.86; O 124: -1.91 -2.37 -0.41; O 158: -0.14 3.00 -0.63; O 115: 0.02 2.22 2.14; Ga 32: -0.22 0.48 3.08; O 140: 1.44 -0.18 2.83; Ga 28: 1.04 3.14 0.87; Zn 62: 2.91 0.72 1.82; Zn 57: -0.47 -3.51 -0.06; O 112: 3.49 -0.56 0.43; O 166: 2.66 2.28 0.70; O 141: -0.62 1.65 -3.18; Ga 16: 0.53 -2.20 -2.86; O 130: -1.00 -1.26 -3.35; Zn 54: -1.85 3.45 -0.02; Ga 15: 0.25 3.11 -2.43", "O": "atom 78", "is": "the most changed O within 4 Å", "neighbours_(and_how_many_O_each_metal_has)": "Ga at 1.85 Å (4 O), Ga at 1.92 Å (4 O), Zn at 1.95 Å (3 O)", "from_the_defect_Å": 1.98, "in_the_perfect_film": "Ga at 1.84 Å (4 O), Zn at 1.95 Å (4 O), Ga at 1.96 Å (5 O)", "moved_from_there_Å": 0.67, "initial-state_shift_in_r²SCAN_eV": 0.49, "of_which_the_change_from_the_perfect_film_eV": 1.12, "absorption_in_the_perfect_film": {"cross-section_in_Mb_at_every_0.5_eV_from_528_eV": {"r²SCAN, whole hole": "0.00 0.00 0.00 0.00 0.00 0.01 0.03 0.09 0.19 0.35 0.58 0.89 1.13 1.06 0.88 0.77 0.78 0.75 0.68 0.69 0.73 0.74 0.74 0.70 0.65 0.63 0.57 0.53 0.50 0.49 0.48 0.44 0.39 0.34 0.33 0.34 0.35 0.32 0.30 0.33 0.36", "r²SCAN, half a hole": "0.00 0.00 0.00 0.00 0.00 0.02 0.05 0.10 0.19 0.30 0.47 0.71 0.93 1.06 0.96 0.87 0.85 0.81 0.83 0.87 0.89 0.88 0.86 0.83 0.84 0.85 0.78 0.70 0.63 0.62 0.60 0.56 0.49 0.45 0.45 0.45 0.40 0.36 0.37 0.39 0.40", "LAK, whole hole": "0.00 0.00 0.00 0.00 0.00 0.01 0.04 0.09 0.19 0.35 0.61 0.95 1.10 0.97 0.83 0.80 0.79 0.70 0.63 0.67 0.72 0.72 0.70 0.64 0.60 0.59 0.54 0.52 0.50 0.49 0.48 0.43 0.37 0.33 0.33 0.35 0.35 0.31 0.31 0.34 0.35"}, "peaks_in_eV_(and_Mb)": {"r²SCAN, whole hole": "534.1 (1.13), 538.6 (0.74)", "r²SCAN, half a hole": "534.5 (1.06), 538.0 (0.89)", "LAK, whole hole": "533.9 (1.10), 538.3 (0.72)"}, "edge_eV": {"r²SCAN, whole hole": 532.22, "r²SCAN, half a hole": 532.29, "LAK, whole hole": 532.21}, "mean_energy_eV": {"r²SCAN, whole hole": 538.69, "r²SCAN, half a hole": 539.11, "LAK, whole hole": 538.67}}, "absorption_with_the_defect": {"cross-section_in_Mb_at_every_0.5_eV_from_528_eV": {"r²SCAN, whole hole": "0.00 0.00 0.00 0.00 0.00 0.00 0.01 0.04 0.11 0.24 0.56 0.99 1.27 1.26 1.00 0.88 0.86 0.90 0.96 0.79 0.54 0.49 0.53 0.56 0.53 0.49 0.46 0.44 0.43 0.41 0.39 0.39 0.40 0.42 0.40 0.35 0.31 0.31 0.31 0.33 0.36", "r²SCAN, half a hole": "0.00 0.00 0.00 0.00 0.00 0.00 0.01 0.04 0.11 0.22 0.38 0.64 0.98 1.12 1.12 1.12 1.03 1.14 1.22 0.96 0.72 0.70 0.77 0.75 0.66 0.60 0.59 0.58 0.57 0.52 0.48 0.49 0.51 0.51 0.45 0.40 0.38 0.36 0.36 0.38 0.42", "LAK, whole hole": "0.00 0.00 0.00 0.00 0.00 0.00 0.01 0.06 0.14 0.32 0.67 1.06 1.27 1.16 0.90 0.83 0.83 0.89 0.89 0.67 0.49 0.49 0.55 0.56 0.50 0.46 0.44 0.42 0.40 0.39 0.38 0.38 0.40 0.42 0.41 0.34 0.30 0.30 0.31 0.33 0.37"}, "peaks_in_eV_(and_Mb)": {"r²SCAN, whole hole": "534.2 (1.30), 536.9 (0.96), 539.4 (0.56)", "r²SCAN, half a hole": "535.2 (1.13), 536.9 (1.23), 539.1 (0.78), 544.2 (0.52)", "LAK, whole hole": "534.1 (1.28), 536.7 (0.92), 539.3 (0.56), 544.6 (0.42)"}, "edge_eV": {"r²SCAN, whole hole": 532.52, "r²SCAN, half a hole": 532.61, "LAK, whole hole": 532.36}, "mean_energy_eV": {"r²SCAN, whole hole": 538.5, "r²SCAN, half a hole": 538.94, "LAK, whole hole": 538.44}}, "change_from_the_perfect_film_eV": {"edge": {"r²SCAN, whole hole": 0.29, "r²SCAN, half a hole": 0.32, "LAK, whole hole": 0.15}, "mean energy": {"r²SCAN, whole hole": -0.18, "r²SCAN, half a hole": -0.18, "LAK, whole hole": -0.23}}, "run_times": ["r²SCAN ground state, with core levels and field gradients, in VASP, 2 runs (167 to 168 atoms): 559 to 736 s each on 16 vCPUs (AMD EPYC).", "r²SCAN single point with a core hole, and its absorption at that density, in VASP, 2 runs (167 to 168 atoms): 2,076 to 2,280 s each on 16 vCPUs (AMD EPYC, Intel Xeon).", "r²SCAN single point with half a core hole, and its absorption at that density, in VASP, 2 runs (167 to 168 atoms): 1,661 to 1,941 s each on 16 vCPUs (AMD EPYC).", "LAK single point with a core hole, and its absorption at that density, in VASP, 2 runs (167 to 168 atoms): 2,116 to 2,376 s each on 16 vCPUs (AMD EPYC).", "LAK ground state, with core levels and field gradients, in VASP, 2 runs (167 to 168 atoms): 646 to 845 s each on 16 vCPUs (AMD EPYC, Intel Xeon)."]}